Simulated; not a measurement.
{"material": "amorphous Al₄₄Ge₂₉Si₂₁B₆ oxide", "family": "silicate glasses and oxynitrides", "design": {"base": "Al", "second": "Ge", "second_percent": 29, "third": "Si", "third_percent": 21, "fourth": "B", "fourth_percent": 6, "nitrogen": 0}, "nominal_atomic_percent": {"Al": 16.0, "B": 2.18, "Ge": 10.55, "O": 63.64, "Si": 7.64}, "method": "One cell of this glass, which learned potentials quenched from the melt and DFT then relaxed. One cell's values scatter about the glass's. Springs kept the hot anions from pairing. So fast a quench leaves more disorder than a real glass has, and the composition may really crystallise or unmix. VASP then calculated the cells in r²SCAN+rVV10 at one k-point, without spin. A cell counts as relaxed if no force is over 0.15 eV/Å. A learned potential proposes how the ions follow a strain or a field, and directions in which it slides are pinned. That can leave one cell's modulus a fifth too high. The moduli are Voigt's averages, an upper bound. Neighbours are counted within 1.32 times the cation's usual distance to its three nearest anions, and their means are over the cations. The mean bond length averages each kind of bond's median. The formation energy is from the elements' crystals and molecules, whose runs had their own cutoff and k-meshes, with no correction. The electrons' responses are plain r²SCAN's. The spectrum is of independent electrons on a finer mesh, with the empty bands raised by HSE06's shift. Tauc's line is fitted where α is 30,000 to 200,000 per cm, and no gap is given where it ends well below the cells' lowest transitions. The index is at 633 nm, from ε∞ in a finite field, with that spectrum's dispersion.", "check_against_measurements": {"summary": "Against measurements on dense films and bulk glasses of oxides and oxynitrides, this method's mean error, and its root-mean-square error in a change, were: density 1% low and 5% (45 cases); Young's modulus 18% low and 21% (29 cases); index 1% high and 3% (34 cases); dielectric constant κ 3% low and 37% (76 cases); Tauc gap 13% low and 23% (31 cases, and 1 with no value). Over amorphous materials of all sorts, they were 1% high and 2% for 50 bond lengths, and 1% high and 13% for 53 coordination numbers. No formation energy or thermal conductivity was compared.", "properties": {"density": {"bar": "met", "least_change_taken_as_resolved": "12%"}, "Young's modulus": {"bar": "missed, with an error in a change of 21% (23% among films), against a bar of 11% and 64% for predicting no change", "least_change_taken_as_resolved": "26%"}, "refractive index": {"bar": "missed, with an error in a change of 4.1% among films, against a bar of 3.5% and 19% for predicting no change", "least_change_taken_as_resolved": "7%"}, "dielectric constant κ": {"bar": "missed, with an error in a change of 37% (45% among films), against a bar of 15% and 90% for predicting no change", "least_change_taken_as_resolved": "45%"}, "Tauc gap": {"bar": "missed, with an error in a change of 23%, against a bar of 9% and 39% for predicting no change", "least_change_taken_as_resolved": "26%"}, "mean bond length": {"bar": "missed, with an error in a change of 2.7% among films, against a bar of 2% and 22% for predicting no change", "least_change_taken_as_resolved": "4%"}, "mean coordination number": {"bar": "missed, with an error in a change of 13% (15% among films), against a bar of 10% and 69% for predicting no change", "least_change_taken_as_resolved": "17%"}}}, "atoms_in_the_cell": {"Al": 16, "B": 2, "Ge": 11, "O": 65, "Si": 8}, "density_g_per_cm3": 2.935, "youngs_modulus_gpa": 64.885, "mean_coordination": 4.108, "mean_bond_length_angstrom": 1.728, "formation_energy_ev_per_atom": -2.595, "static_dielectric_constant": 5.583, "refractive_index": 1.573, "tauc_gap_ev": 5.293, "bulk_modulus_gpa": 43.292, "shear_modulus_gpa": 25.95, "electronic_dielectric_constant": 2.437, "hse06_gap_between_levels_at_gamma_ev": 5.399, "failures": [], "structure_from_the_learned_potential": {"cubic_cell_side_angstrom": 11.338, "positions_angstrom": {"Al": [[9.936, 3.418, 7.637], [9.176, 1.557, 9.342], [10.406, 3.654, 11.098], [7.214, 1.723, 3.603], [7.311, 2.532, 0.532], [2.141, 10.722, 8.842], [10.73, 6.056, 7.094], [5.206, 4.901, 0.402], [6.953, 6.931, 10.934], [7.645, 5.595, 8.286], [0.814, 8.193, 8.468], [6.893, 2.217, 8.499], [2.692, 9.256, 3.63], [3.484, 0.263, 11.001], [3.916, 8.39, 7.875], [0.07, 9.311, 2.088]], "B": [[1.592, 9.108, 11.096], [5.223, 3.811, 8.302]], "Ge": [[1.538, 4.047, 6.091], [0.094, 7.078, 4.062], [10.008, 6.654, 10.233], [5.088, 0.0, 7.999], [6.895, 8.572, 8.456], [8.92, 9.274, 0.492], [2.443, 6.981, 5.938], [4.832, 11.224, 4.833], [1.069, 1.358, 6.732], [6.481, 10.989, 1.089], [0.695, 4.181, 3.088]], "O": [[5.792, 9.718, 4.829], [0.14, 4.419, 7.124], [8.81, 3.583, 0.792], [1.705, 7.93, 4.583], [3.919, 7.739, 6.269], [4.221, 4.719, 8.433], [2.194, 2.687, 6.926], [0.066, 2.424, 0.434], [8.295, 6.129, 9.962], [8.316, 1.437, 4.922], [10.556, 0.494, 4.202], [10.223, 3.026, 9.439], [0.972, 5.876, 3.158], [1.174, 8.22, 10.195], [8.411, 9.24, 8.031], [9.162, 5.07, 7.498], [7.199, 1.152, 1.77], [1.072, 0.558, 8.224], [1.044, 10.098, 3.372], [5.12, 2.471, 8.318], [10.554, 6.51, 5.408], [1.519, 0.512, 5.291], [4.122, 8.344, 3.181], [7.766, 10.473, 0.022], [6.821, 7.01, 7.7], [1.145, 1.198, 2.564], [6.258, 9.777, 2.289], [6.609, 4.148, 8.239], [10.707, 5.379, 11.144], [7.675, 2.007, 10.215], [2.649, 5.281, 5.606], [1.815, 3.591, 1.913], [3.631, 5.259, 11.056], [9.543, 10.979, 6.508], [10.331, 3.869, 2.86], [5.847, 3.376, 0.61], [11.063, 9.432, 7.948], [9.677, 11.29, 9.188], [5.655, 1.226, 4.148], [4.266, 0.176, 6.482], [6.672, 7.55, 3.477], [2.175, 10.34, 10.62], [10.754, 6.878, 8.677], [2.379, 9.235, 8.008], [6.242, 6.165, 1.206], [5.35, 9.465, 8.002], [2.609, 1.54, 0.367], [3.8, 7.238, 9.137], [1.46, 8.973, 1.104], [3.43, 10.802, 3.915], [5.035, 11.291, 0.261], [3.753, 0.155, 9.168], [1.19, 6.975, 7.161], [6.629, 8.428, 10.157], [8.486, 5.72, 2.581], [0.953, 3.357, 4.603], [10.596, 8.05, 2.962], [9.859, 8.334, 10.704], [7.968, 7.791, 1.058], [8.538, 2.286, 7.8], [6.696, 0.448, 8.244], [10.059, 10.149, 1.424], [7.654, 3.328, 3.082], [5.814, 5.78, 10.177], [10.673, 1.978, 6.445]], "Si": [[7.354, 6.8, 2.248], [5.632, 8.836, 3.468], [9.693, 10.242, 7.96], [9.668, 0.883, 5.514], [4.228, 5.813, 9.654], [8.829, 4.137, 2.391], [0.785, 0.323, 3.853], [1.423, 2.138, 1.244]]}}, "structure_relaxed_by_dft": {"cubic_cell_side_angstrom": 11.251, "positions_angstrom": {"Al": [[9.9, 3.427, 7.569], [9.124, 1.574, 9.288], [10.307, 3.624, 11.062], [7.111, 1.702, 3.626], [7.231, 2.505, 0.533], [2.078, 10.643, 8.849], [10.687, 6.059, 7.031], [5.127, 4.853, 0.43], [6.898, 6.841, 10.846], [7.574, 5.534, 8.193], [0.883, 8.078, 8.525], [6.853, 2.19, 8.389], [2.596, 9.161, 3.162], [3.49, 0.318, 10.914], [3.894, 8.329, 7.798], [0.019, 9.277, 2.087]], "B": [[1.703, 9.034, 11.167], [5.144, 3.737, 8.195]], "Ge": [[1.609, 4.043, 6.045], [0.024, 7.047, 3.988], [9.932, 6.557, 10.189], [5.01, 0.044, 7.879], [6.853, 8.53, 8.377], [8.841, 9.213, 0.409], [2.412, 7.017, 5.786], [4.649, 11.098, 4.715], [1.098, 1.371, 6.705], [6.455, 10.904, 1.115], [0.672, 4.108, 3.08]], "O": [[5.641, 9.614, 4.781], [0.18, 4.426, 7.036], [8.716, 3.537, 0.835], [1.678, 7.873, 4.381], [3.883, 7.769, 6.163], [4.135, 4.629, 8.359], [2.244, 2.687, 6.919], [0.006, 2.353, 0.465], [8.228, 6.02, 9.88], [8.196, 1.37, 4.952], [10.484, 0.633, 4.163], [10.156, 3.054, 9.383], [0.867, 5.808, 3.106], [1.223, 8.137, 10.313], [8.377, 9.164, 7.919], [9.112, 5.064, 7.432], [7.172, 1.154, 1.793], [1.038, 0.579, 8.207], [0.905, 10.036, 3.394], [5.058, 2.389, 8.191], [10.402, 6.552, 5.371], [1.544, 0.504, 5.276], [4.107, 8.261, 2.961], [7.695, 10.436, 11.224], [6.75, 6.958, 7.634], [1.212, 1.18, 2.53], [6.342, 9.676, 2.304], [6.531, 4.088, 8.136], [10.614, 5.341, 11.193], [7.596, 2.005, 10.123], [2.679, 5.3, 5.528], [1.782, 3.596, 1.857], [3.553, 5.205, 10.987], [9.631, 10.885, 6.479], [10.22, 3.723, 2.949], [5.752, 3.316, 0.623], [11.03, 9.328, 8.059], [9.593, 11.208, 9.167], [5.536, 1.193, 4.103], [4.113, 0.132, 6.388], [6.627, 7.456, 3.482], [2.19, 10.276, 10.655], [10.806, 6.726, 8.692], [2.369, 9.152, 8.057], [6.218, 6.086, 1.206], [5.303, 9.41, 7.95], [2.591, 1.612, 0.278], [3.724, 7.14, 9.021], [1.646, 8.93, 1.336], [3.327, 10.69, 3.669], [4.982, 11.196, 0.34], [3.709, 0.163, 9.106], [1.179, 6.995, 7.051], [6.61, 8.354, 10.084], [8.472, 5.668, 2.587], [1.055, 3.294, 4.57], [10.428, 7.972, 2.836], [9.746, 8.264, 10.521], [7.935, 7.716, 1.037], [8.505, 2.277, 7.733], [6.647, 0.433, 8.103], [10.043, 10.113, 1.252], [7.539, 3.321, 3.151], [5.737, 5.703, 10.099], [10.615, 2.016, 6.418]], "Si": [[7.332, 6.737, 2.245], [5.579, 8.735, 3.413], [9.674, 10.156, 7.945], [9.606, 0.908, 5.505], [4.15, 5.73, 9.574], [8.744, 4.068, 2.442], [0.794, 0.355, 3.839], [1.413, 2.13, 1.212]]}}, "run_times": ["melt and quench on the learned potential PET-MAD-S 1.6 (with VASP's single points, to correct its pressure), 6 runs (96 to 102 atoms): 6,460 to 9,452 s each on 4 vCPUs (AMD EPYC).", "r²SCAN+rVV10 relaxation in VASP, 6 runs (96 to 102 atoms): 393 to 1,237 s each on 16 vCPUs (AMD EPYC, Intel Xeon).", "r²SCAN response to a field in VASP, 4 runs (99 to 102 atoms): 1,064 to 2,238 s each on 16 vCPUs (AMD EPYC, Intel Xeon).", "r²SCAN response to a field in VASP (again, by damped steps, as the Born charges had missed their sum rule), 2 runs (99 to 102 atoms): 1,846 to 2,307 s each on 16 vCPUs (AMD EPYC, Intel Xeon).", "r²SCAN+rVV10 force constants in VASP, 4 runs (99 to 102 atoms): 827 to 1,259 s each on 16 vCPUs (AMD EPYC, Intel Xeon).", "r²SCAN+rVV10 elastic constants in VASP, 6 runs (96 to 102 atoms): 854 to 2,881 s each on 16 vCPUs (AMD EPYC, Intel Xeon).", "HSE06 levels in VASP, 4 runs (99 to 102 atoms): 160 to 266 s each on 16 vCPUs (AMD EPYC, Intel Xeon).", "r²SCAN optical spectrum in VASP, 4 runs (99 to 102 atoms): 624 to 728 s each on 16 vCPUs (AMD EPYC, Intel Xeon)."]}